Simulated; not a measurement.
{"formula": "Al6Ge5", "space_group": "R-3c", "property": "doping limits", "method": {"name": "r²SCAN supercells of the charged native defects, at one k-point, corrected for their size, and set against HSE06's band edges", "program": "VASP 6.6.1, with our DFT code for the band edges and the permittivity, and pydefect 0.10.1 for the correction", "known_error": "Where two crystals' limits differed by 0.75 eV or more, the one with the lower value had reached the higher measured carrier density in 26 of 26 p-type pairs, mostly against three oxides, and 36 of 47 n-type ones, and in wide gaps the limits can be too hopeful by 0.7 eV or more."}, "notes": ["A limit is the Fermi level at which the first of these native defects costs nothing, and says nothing of whether a dopant dissolves or is shallow."], "values": {"host_band_gap_eV": 0.83, "p_type_limit_above_valence_band_eV": -0.3, "n_type_limit_below_conduction_band_eV": 0.09, "growth_for_these_limits": "the only one that competing phases leave"}, "structure": {"cell": {"a": 11.456, "c": 11.665}, "sites": [["Al", "36f", 0.0763, 0.2388, 0.4091], ["Ge", "12c", 0, 0, 0.1435], ["Ge", "18e", 0.3498, 0, 0.25]], "relaxed_in": "r²SCAN", "starting_structure": "a calculated one from the Materials Project"}, "ground_state": {"method": "r²SCAN", "program": "our DFT code", "energy_above_hull_meV_per_atom": 47, "magnetic_order": "none"}, "notes_on_the_results": {"notes": ["The limits are from vacancies of Al and Ge; the vacancy of a whole Ge₂ group; interstitial Al and Ge; the antisites Al on Ge and Ge on Al. Net charges are in brackets, with any spin. The elements' usual charges are no guide here, so each is taken with its electrons paired at growing charges of both signs, up to one that is too great for it, and beyond 4 only as far as its ions' full charges lead. Unpaired electrons are tried where one of those states has a level for them. A listed state needn't be the defect's stable one anywhere in the gap, and at a high charge may include carriers that the host traps beside it. A defect that rebuilds its bonds in a way that wasn't calculated may cost less, which would make a limit too hopeful. No group was calculated as an interstitial. The supercell has 66 atoms, and its images lie 11.5 Å apart. There, at one mean-value k-point, away from Γ, VASP relaxed 104 defect structures with PBEsol, and then, with r²SCAN, each defect's best at each charge that it held. A relaxation stops, often at its first step in the second functional, once it is predicted to gain under 4 meV more in the first or 8 meV in the second, and that gain is counted. One that runs out of steps may have up to 50 meV left. The size correction (after Kumagai and Oba) uses a static permittivity of 32 to 49 by axis.", "Aligned by the mean electrostatic potential, HSE06's valence-band top lies 0.13 eV below r²SCAN's, and its conduction-band bottom 0.03 eV above r²SCAN's, whose gap is 0.67 eV with the supercell's settings. The chemical potentials are bounded by the crystal's competing phases, calculated in our DFT code with r²SCAN at 0 K. Any lower form of its own formula is ignored. These energies put the crystal 47 meV per atom above its competing phases of other formulas, so it is taken as level with them, which narrows the chemical potentials' range or fixes them.", "p-type limit: −0.30 eV, counted from the valence-band top into the gap, and so inside the band. Only with the Fermi level there would interstitial Al (3+) cost nothing. By HSE06's edges that is too near the edge to tell whether p-type doping is hindered. This is with chemical potentials, counted from the elements at 0 K, of 0.00 eV for Al and 0.00 eV for Ge, in equilibrium with elemental Al and elemental Ge.", "In that growth, with the Fermi level at the valence-band top, the formation energies, in the order in which the donors would pin it, are 0.89 eV for interstitial Al (3+), 0.34 eV for Ge on Al (+), 1.43 eV for interstitial Ge (4+), 1.58 eV for interstitial Ge (3+, spin 1/2), 1.26 eV for interstitial Al (2+, spin 1/2), 1.83 eV for interstitial Ge (2+), 2.25 eV for the Ge vacancy (2+) and 1.69 eV for interstitial Al (+). Interstitial Al (3+) has 4 Ge at 2.47 to 2.72 Å and 3 Al at 2.67 to 2.73 Å, and one Al atom has moved 0.8 Å away from it.", "n-type limit: 0.09 eV, counted from the conduction-band bottom into the gap. With the Fermi level there, the Al vacancy (3−) costs nothing. By HSE06's edges that is too near the edge to tell whether n-type doping is hindered. This is in the same growth.", "In that growth, with the Fermi level at the conduction-band bottom, the formation energies, in the order in which the acceptors would pin it, are −0.27 eV for the Al vacancy (3−), 0.43 eV for the Al vacancy (2−, spin 1/2), 1.09 eV for the Ge vacancy (4−), 1.13 eV for the Ge vacancy (3−, spin 1/2), 0.45 eV for Al on Ge (−), 2.63 eV for Ge on Al (5−), 2.12 eV for Ge on Al (4−, spin 1/2), 1.62 eV for Ge on Al (3−), 1.33 eV for the Ge vacancy (2−), 3.02 eV for the Ge₂ vacancy (4−), 0.84 eV for the Al vacancy (−), 1.01 eV for Ge on Al (−), 3.11 eV for the Ge₂ vacancy (3−, spin 1/2), 2.25 eV for interstitial Ge (2−), 3.30 eV for the Ge₂ vacancy (2−), 1.65 eV for the Ge vacancy (−, spin 1/2), 2.29 eV for interstitial Ge (−, spin 1/2) and 2.56 eV for interstitial Al (−). Where a defect costs more at a greater charge, by these energies it never takes that charge with the Fermi level in the gap. Around the Al vacancy (3−), one Al atom nearby moves 1.9 Å, to lie between two empty sites, and then has 4 Ge at 2.48 to 2.57 Å.", "The Al vacancy (+), the Ge vacancy (4+), the Ge vacancy (+), the Ge vacancy (3+), the Ge₂ vacancy (2+), the Ge₂ vacancy (+), Al on Ge (+), Al on Ge (3+), Al on Ge (2+), Ge on Al (3+) and Ge on Al (2+) are left out, since each doesn't hold that charge here, and takes electrons from the valence band or from distant atoms. Interstitial Al (3−), interstitial Al (2−), interstitial Ge (4−), interstitial Ge (3−), Al on Ge (3−), Al on Ge (2−), Ge on Al (7−), Ge on Al (2−) and Ge on Al (6−) are left out, since each doesn't hold that charge here, and gives electrons to the conduction band or to distant atoms. Whether a defect holds a charge was tested only in PBEsol or r²SCAN, so a state that is left out might be held with the Fermi level between r²SCAN's band edge and HSE06's. The p-type limit lies beyond r²SCAN's own band edge, so such a state could pin the Fermi level sooner. A hole or an electron in a wide orbital that is made of a band's own states is taken to move with that band's edge from r²SCAN to HSE06. The formation energies above include that change, which is 0.26 eV for the Ge vacancy (2+), 0.06 eV for interstitial Al (−), 0.06 eV for interstitial Ge (2−), 0.06 eV for Ge on Al (−), 0.06 eV for Ge on Al (3−), 0.12 eV for Ge on Al (5−) and 0.09 eV for Ge on Al (4−, spin 1/2).", "The remaining notes are on the crystal's structure and ground state.", "At its size, the gap in r²SCAN is typically 20 to 40% too narrow, by our tests, and can be under half the real one."]}, "run_times": {"this_property": ["Our DFT code, r²SCAN single point (22 atoms, 3×3×3 k-mesh): 7 s on 4 vCPUs (AMD EPYC).", "Our DFT code, HSE06 single point with band energies (22 atoms, 54 k-points, bands at 6 k-points): 5.0 min on 16 vCPUs (AMD EPYC).", "Our DFT code, r²SCAN single point with band energies (22 atoms, 54 k-points, bands at 4 k-points): 11 s on 4 vCPUs (AMD EPYC).", "Our DFT code, r²SCAN DFPT Γ-point phonons, permittivity and Born charges with their ground state (22 atoms, 54 k-points, 250-point k-mesh for the density and further k-points of its own for the field's response): 2.5 min on 16 vCPUs (AMD EPYC).", "pydefect, finite-size charge corrections, 132 runs: 2 to 3 s each on 4 vCPUs, summing to 5.4 min.", "Its runs, timed or not, include those on the perfect crystal, and any on an element, but not those behind its hull of competing phases."]}}